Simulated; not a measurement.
{"formula": "Cr2N", "space_group": "P2_1/c", "property": "orbital make-up of the electronic states", "method": {"name": "r²SCAN, with Löwdin's projections of the states", "program": "our DFT code", "known_error": "In our tests on 61 crystals, our DFT code and VASP agreed within 0.05 eV on a centre and 1 point on a share nine times in ten, but another choice of orbitals often changes a share by 10 to 60% of itself, and typically moves a centre by 0.1 eV, or by 0.3 for an early metal's d and 0.7 for a metal's p."}, "notes": ["Our DFT code projects the states on free atoms' orbitals, made orthogonal by Löwdin's method, and our own script averages over energy, so counts and shares are approximate.", "A shell's centre is the mean energy of the middle 80% of its filled states, over all its element's atoms, and its marks are the means around their 10% and 90% points. Its count includes its share of the bonds, so a formally empty shell has one too.", "What a shell has below the lowest energy that is counted, as in the 2s bands of N, O and F, is left out, so its count can be short.", "Energies are from the Fermi level, and states are counted down to −12 eV. A shell may have gaps between its marks, so its centre is a mean and needn't be a level. Weight in a distant band can pull a mark far out, and the centre too.", "Densities of states are of both spins, and are converged to about 5%, except beside narrow peaks and in dips. Those at the Fermi level are averaged over about 0.1 eV, so beside a steep edge they take in its tail.", "The rest of the states lies in shells that aren't named, such as most elements' outer s, or in no orbital, as between the atoms. Most metals' empty p shells aren't projected on, so their neighbours' counts and shares take in part of that weight.", "The remaining notes are on the crystal's structure and ground state.", "r²SCAN can give a metal moments that are too large, or that the real one lacks, and can choose the wrong order.", "r²SCAN puts the magnetic metals Cr, Fe and Co too low in energy beside many of their compounds, so this crystal's energy above the hull may be too high."], "caution": "The crystal's structure or ground state is in some doubt; see the notes after the results.", "values": {"filled_shells": {"Cr 3d": {"electrons_per_atom": 4.8, "centre_eV": -2.63, "lower_mark_eV": -6.4, "upper_mark_eV": -0.8}, "N 2p": {"electrons_per_atom": 4.2, "centre_eV": -6.26, "lower_mark_eV": -7.6, "upper_mark_eV": -3.3}}, "states_at_the_fermi_level_per_eV_per_atom": 0.16, "mean_states_per_eV_per_atom_in_ranges_from_the_fermi_level": {"−1.5 to 0 eV": 0.66, "−0.3 to 0 eV": 0.18, "0 to 0.3 eV": 0.56, "0 to 1.5 eV": 0.73}, "shares_at_the_fermi_level_percent": {"Cr 3d": 88, "N 2p": 7, "the rest": 5}, "states_at_the_fermi_level_per_eV_per_atom_of_its_element": {"Cr 3d": 0.21, "N 2p": 0.035}}, "structure": {"cell": {"a": 2.827, "b": 4.533, "c": 5.602, "beta": 118.8}, "sites": [["Cr", "4e", 0.3434, 0.2419, 0.3324], ["N", "2a", 0, 0, 0]], "relaxed_in": "r²SCAN", "starting_structure": "a calculated one from the Alexandria database"}, "ground_state": {"method": "r²SCAN", "program": "our DFT code", "energy_above_hull_meV_per_atom": 144, "magnetic_order": "antiferromagnetic"}, "notes_on_the_results": {"notes": ["Within 1.5 eV of the Fermi level the density of states, per eV and atom and averaged over about 0.1 eV, is highest (1.12) at −0.85 eV. Within 1.5 eV of the Fermi level it is lowest (0.13) at −0.05 eV.", "The remaining notes are on the crystal's structure and ground state.", "The crystal's relaxation began in space group P4_2/mnm with 6 atoms in the primitive cell, and didn't keep that symmetry.", "Another structure of this formula, one built by analogy with a form of Mn₂N, in space group Pbcn, lies 17 meV per atom below the crystal.", "Another structure of this formula, a measured one (COD 4311894) in space group P-31m, lies 6 meV per atom below the crystal.", "The ground state's bands, in r²SCAN, touch or overlap only slightly, and that functional can close a real gap."]}, "run_times": {"this_property": ["Our DFT code, r²SCAN single point with density of states (12 atoms, 392 k-points, 2,730-point k-mesh for the density of states, spin-polarised): 1.8 min on 16 vCPUs (AMD EPYC)."]}}